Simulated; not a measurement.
{"formula": "Na2PdO2", "space_group": "Immm", "property": "point defect", "of": {"defect": "N on O's site"}, "method": {"name": "r²SCAN supercell at one k-point, searched from several starting structures in PBEsol, relaxed in VASP, given its energies by single points in our DFT code, corrected for its size, and set against HSE06's band edges", "program": "VASP 6.6.1 for the supercells' structures, with our DFT code for their energies, our DFT code for the band edges and the permittivity, our DFT code for the search for higher spins, and pydefect 0.10.1 for the correction", "known_error": "Twenty-four acceptors' levels were 0.26 eV from measured ones on average, and mostly too deep; formation energies were 0.5 eV off for Schottky and Frenkel pairs, nearly all in halides, and a like calculation of neutral oxygen vacancies was 0.8 eV off. All those tests but the oxygen vacancies' had VASP's energies for the supercells, and not our DFT code's. For those energies the cells weren't relaxed again in our DFT code, which would usually change the energies only slightly. A capture's relaxation and emission peak are more sensitive to that."}, "notes": ["Charges from +1 to −1 were calculated, in a supercell of 60 atoms whose images lie 9.5 Å apart. There, at one mean-value k-point, away from Γ, VASP relaxed eight defect structures with PBEsol, and then, with r²SCAN, the best at each charge that the defect held. A relaxation stops, often at its first step in the second functional, once it is predicted to gain under 4 meV more in the first or 8 meV in the second, and that gain is counted. One that runs out of steps may have up to 50 meV left. The size correction (after Kumagai and Oba) uses a static permittivity of 5.4 to 10.6 by axis.", "N₂ and O₂ are taken as no richer than at 1000 K and 1 bar, and all else is at 0 K.", "Only the nearest neighbours are listed, so longer bonds may be left out. In such a compound of Pd, HSE06's gap may be too wide as well as too narrow, and the levels' depths err with it. The edges' error also passes into the formation energies of charged states, and of those with a shallow or localised carrier.", "The remaining notes are on the crystal's structure and ground state.", "In our tests on compounds of Rh, Ir, Pd, Pt or Au with oxygen or a halogen, the gap in r²SCAN was typically 30 to 50% narrower than HSE06's, which may itself be too wide."], "values": {"host_band_gap_eV": 3.11, "stable_charges": null, "transition_levels": [{"charges": "+1/0", "above_valence_band_eV": null, "below_conduction_band_eV": null}, {"charges": "0/-1", "above_valence_band_eV": 2.1, "below_conduction_band_eV": 1.01}], "formation_energy_with_fermi_level_at_valence_band_top_eV": {"+1": null, "0": 2.47, "-1": 4.57}, "formation_energy_with_fermi_level_in_mid_gap_eV": 2.47, "growth_for_these_energies": {"favours_the_defect": "most", "chemical_potentials_from_elements_at_0_K_eV": {"N": -1.03, "O": -2.11}, "in_equilibrium_with": ["N₂ gas at 1000 K and 1 bar", "elemental Pd", "solid Na₂O from the Materials Project"]}, "unpaired_electrons": {"+1": null, "0": 1, "-1": 0}, "capture_of_a_carrier": {"charge_before": -1, "captures": "hole", "zero_phonon_line_eV": 2.1, "relaxation_energy_eV": 0.38, "mean_phonon_energy_meV": 56, "huang_rhys_factor": null, "classical_barrier_to_nonradiative_capture_eV": null, "emission_peak_if_radiative_eV": 1.72, "emission_width_at_300_K_eV": 0.39}}, "structure": {"cell": {"a": 3.071, "b": 4.549, "c": 9.63}, "sites": [["Na", "4i", 0, 0, 0.3201], ["Pd", "2a", 0, 0, 0], ["O", "4j", 0.5, 0, 0.14]], "relaxed_in": "r²SCAN", "starting_structure": "a calculated one, made by putting other elements into a structure from the Materials Project or the Crystallography Open Database and relaxing it with the learned potential PET-OMat"}, "ground_state": {"method": "r²SCAN", "program": "our DFT code", "energy_above_hull_meV_per_atom": 0, "magnetic_order": "none"}, "notes_on_the_results": {"notes": ["Aligned by the mean electrostatic potential, HSE06's valence-band top lies 0.90 eV below r²SCAN's, and its conduction-band bottom 0.65 eV above r²SCAN's, whose gap is 1.56 eV with the supercell's settings. Unless it is said below, a deep level stays put while those edges move, so its depth changes by that edge's shift.", "The formation energies and levels are from single points in our DFT code with r²SCAN, at the same k-point, on the structures that VASP relaxed: the perfect cell's and the defect's at charges of +1, 0 and −1, and also as the trapped hole distorts it. The elements' energies are our DFT code's too, as the chemical potentials are. The structures, the spins, the orbitals that decide which states count and the relaxation that follows a capture are VASP's. So are r²SCAN's own gap and band edges above.", "At a charge of −1, it has 2 Pd at 1.98 Å and 4 Na at 2.35 Å, where O had 2 Pd at 2.04 Å and 4 Na at 2.31 Å. At a charge of 0, with one unpaired electron and 50% of the atoms' spin on one N, it has 2 Pd at 1.95 Å and 4 Na at 2.39 to 2.43 Å, where O had 2 Pd at 2.04 Å and 4 Na at 2.31 Å. At a charge of +1, it has 2 Pd at 1.93 Å and 4 Na at 2.41 to 2.48 Å, where O had 2 Pd at 2.04 Å and 4 Na at 2.31 Å.", "Where a closed shell's last filled and first empty orbitals lay close in energy and were at least partly localised, our DFT code relaxed it in r²SCAN both without spin and as a triplet. For the charge of +1, where they lay 0.12 eV apart, the triplet puts a hole into the valence band, and so isn't counted as a state of the defect; its total energy is 0.03 eV lower than the closed shell's. With the true, wider gap the defect might hold such a triplet, so the spin at +1 is unsure in r²SCAN. No state with opposed spins and no net moment was sought.", "At a charge of −1 the defect can capture a hole from the valence-band top, which frees 2.10 eV. The atoms then move, by 1.1 amu^½ Å in mass-weighted distance, and give 0.38 eV to phonons, so the emission peaks at 1.72 eV. Of that relaxation, 0.22 eV is the correction for the cell's size, mostly for the ions' polarisation beyond it. The motion and its forces are only those within the cell. By the forces that set off that motion, the phonons' mean energy is 56 meV. That makes the band 0.34 eV wide at half its height in the cold, and 0.39 eV at 300 K. The classical barrier to capture and the Huang–Rhys factor are too sensitive to the small forces that were left on the initial structure to be given. Any error in HSE06's gap passes into these energies. Stiff modes rule the phonons' mean energy, so a Huang–Rhys factor made from it would be a lower bound. In our tests in GaN, this method's emission peaks were 0.15 to 0.9 eV too low.", "This method gives each carrier all of its band edge's move from r²SCAN to HSE06, or none of it, though a carrier may really take a part. Carriers that several atoms near the defect share are given none, which may leave the calculated state too low at a charge of +1. So the energy at a charge of +1 turns on that, and isn't settled. That leaves the list of stable charges and the level (+1/0) unsettled.", "With two or more holes, this defect may have a lower structure than the search found, since the atoms around it can then bond or move in more ways than were tried. So the values that this is likeliest to change aren't given, and the others are for the structures that were found."]}, "run_times": {"this_property": ["Our DFT code, r²SCAN single point (5 atoms, 135 k-points): 7 s on 4 vCPUs (Intel Xeon).", "Our DFT code, HSE06 single point with band energies (5 atoms, 135 k-points, bands at 7 k-points): 34 s on 16 vCPUs (Intel Xeon).", "Our DFT code, r²SCAN single point with band energies (5 atoms, 384 k-points, bands at 4 k-points): 8 s on 4 vCPUs (Intel Xeon).", "Our DFT code, r²SCAN DFPT Γ-point phonons, permittivity and Born charges with their ground state (5 atoms, 240 k-points, further k-points of its own for the field's response): 12 s on 16 vCPUs (Intel Xeon).", "pydefect, finite-size charge corrections, 16 runs: 2 to 5 s each on 4 vCPUs, summing to 36 s.", "Our DFT code, r²SCAN relaxation of a supercell's atoms, to compare its spins, 2 runs (60 atoms, 1 k-point): 2.2 min (2 steps) and 5.2 min (spin-polarised, 3 steps) on 4 vCPUs (Intel Xeon).", "Our DFT code, r²SCAN single point, 5 runs (60 atoms, 1 k-point): from 22 s to 1.8 min (spin-polarised) on 4 vCPUs (Intel Xeon), summing to 5.2 min.", "Our DFT code, r²SCAN single point with band energies (5 atoms, 384 k-points, bands at 22 k-points): 7 s on 4 vCPUs (Intel Xeon).", "Its runs, timed or not, include those on the perfect crystal, and any on an element, but not those behind its hull of competing phases."]}}